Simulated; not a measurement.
{"formula": "Ba2Hf3O8", "space_group": "C2/m", "property": "point defect", "of": {"defect": "La on Ba's site"}, "method": {"name": "HSE06 supercell at one k-point, with the atoms held where r²SCAN left them after a search in PBEsol, and corrected for its size", "program": "VASP 6.6.1, with our DFT code for the band gap and the permittivities, and pydefect 0.10.1 for the correction"}, "notes": ["Charges from +1 to −1 were calculated, in a supercell of 65 atoms whose images lie 10.2 Å apart. There, at one mean-value k-point, away from Γ, VASP relaxed ten defect structures with PBEsol, and then, with r²SCAN, the best at each charge that the defect held. A relaxation stops, often at its first step in the second functional, once it is predicted to gain under 4 meV more in the first or 8 meV in the second, and that gain is counted. One that runs out of steps may have up to 50 meV left. The size correction (after Kumagai and Oba) uses a static permittivity of 11.3 to 19.7 by axis.", "Where La has a partly filled d or f shell, its levels are less sure, since its structures and spins come from semilocal functionals, and a hybrid too can misplace such a shell.", "This La has its usual valence at a charge of +1, so at −1 the last electrons may be trapped on the host's atoms beside it. Only the nearest neighbours are listed, so longer bonds may be left out.", "The remaining notes are on the crystal's structure and ground state.", "The gap in r²SCAN is typically 20 to 30% too narrow, by our tests."], "caution": "Some of these results are doubtful; see the notes after them.", "structure": {"cell": {"a": 12.556, "b": 6.561, "c": 5.521, "beta": 110.33}, "sites": [["Ba", "4i", 0.2811, 0, 0.8343], ["Hf", "2a", 0, 0, 0], ["Hf", "4h", 0, 0.2616, 0.5], ["O", "4i", 0.0907, 0, 0.402], ["O", "4i", 0.3995, 0, 0.5268], ["O", "8j", 0.0947, 0.2153, 0.8855]], "relaxed_in": "r²SCAN", "starting_structure": "a calculated one from the Alexandria database"}, "values": {"host_band_gap_eV": 5.7, "stable_charges": null, "transition_levels": [{"charges": "+1/-1", "above_valence_band_eV": null, "below_conduction_band_eV": null}]}, "ground_state": {"method": "r²SCAN", "program": "our DFT code", "energy_above_hull_meV_per_atom": 104, "magnetic_order": "none"}, "notes_on_the_results": {"notes": ["VASP then ran HSE06 on three of the defect's structures and on the perfect cell, with the atoms held. Those are the states that were stable in r²SCAN or might become so, with any other spin that lay lowest in PBEsol but that neither of the two could hold, and the hybrid hasn't tested any other charge. The valence-band top is the perfect cell's highest level, moved by r²SCAN's step from its k-point to the true top, and the gap of 5.7 eV is HSE06's by our DFT code. These values leave out spin–orbit coupling, which hardly changes the ground state's gap.", "The study in r²SCAN has these doubts. At a charge of 0 the electron settles on La, whose empty 4f levels r²SCAN puts too low, so that charge's energy and levels aren't settled. The hybrid ran only on its structures, so a level beside a charge of 0 isn't settled here either.", "As the Fermi level rises through the gap, the defect's charge seems to go from +1 to −1. (+1/−1) isn't settled: at a charge of 0, the study in r²SCAN, with self-interaction taken out, traps its electron, and the hybrid binds it less than that study does, and by under 0.6 eV if at all, on a structure from that study. Whatever that state's energy, the charges +1 and −1 cross 5.46 eV above the valence-band top and 0.24 eV below the conduction-band bottom, so the donor level is at least that deep. The charge of −1 may not be stable at all, since the state at a charge of 0 may lie lower.", "Counting from the valence-band top, the study from r²SCAN's energies, in the same gap, has (+1/0) at 4.68 eV. That study's energy at a charge of 0 isn't plain r²SCAN's, whose self-interaction tends to spread a carrier. The trapped electron's energy is taken from its orbital, as calculated in the same structure without that carrier. Not all of that study's levels are settled.", "At a charge of +1, it has 6 O at 2.40 to 2.65 Å, where Ba had 6 O at 2.58 to 2.83 Å. At a charge of −1, it has 5 O at 2.32 to 2.73 Å, where Ba had 6 O at 2.58 to 2.83 Å (of which 1 O is now 3.03 Å away).", "With self-interaction taken out, the study in r²SCAN traps an electron 1.03 eV from the conduction-band bottom, at a charge of 0. Methods can differ by half an eV or more on such a carrier, even on one structure.", "These further numbers aren't settled. A state at a charge of 0 isn't counted, since a carrier is bound less than in r²SCAN with its self-interaction taken out. If it is counted, then by HSE06's own states, at +1, 0 and −1, (+1/0) lies 0.24 eV inside the conduction band.", "No starting structure put a second electron into the first one's distortion, so a state with two may lie lower than any here, which would deepen its level or add one.", "HSE06 often makes so wide a gap too narrow, by a few tenths of an eV or, in the widest, by over 2 eV, so levels may lie further from one edge or both than is given, and one just inside the true gap may be missed."], "on_the_method": {"known_error": "Twenty donors' levels were 0.13 eV from measured ones on average, but the eight deeper than 0.1 eV were 0.3 off and the worst 1.2."}}, "run_times": {"this_property": ["Our DFT code, r²SCAN single point (13 atoms, 48 k-points): 9 s on 4 vCPUs (Intel Xeon Platinum 8375C).", "Our DFT code, HSE06 single point with band energies (13 atoms, 30 k-points, bands at 5 k-points): 1.7 min on 16 vCPUs (Intel Xeon).", "Our DFT code, r²SCAN single point with band energies (13 atoms, 100 k-points, bands at 4 k-points): 18 s on 4 vCPUs (Intel Xeon).", "Our DFT code, r²SCAN DFPT Γ-point phonons, permittivity and Born charges with their ground state (13 atoms, 48 k-points, further k-points of its own for the field's response): 4 s on one H100 GPU.", "pydefect, finite-size charge corrections, 19 runs: 2 to 5 s each on 4 vCPUs, summing to 50 s.", "Its runs, timed or not, include those on the perfect crystal, and the semilocal search for the defect's structures."]}}